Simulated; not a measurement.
{"material": "amorphous SiO₂/largely crystalline HfO₂ with an oxide layer of 75% Ge and 25% Pm", "family": "dipole layers between amorphous silica and largely crystalline hafnia", "design": {"dopant": "Ge", "codopant": "Pm", "share": 25}, "added_cations_1e14_per_cm2": {"Ge": 5.44, "Pm": 1.81}, "method": "Learned potentials made this structure. NEP89 quenched the two films, and PET-MAD relaxed them, and then, with every mass set to 25 u, melted the middle of the stack at 5000 K, held it at 3200 K for 4.5 ps, cooled it to 1400 K in 9 ps and then to 100 K, and relaxed it. r²SCAN in our DFT code at 500 eV (PAW, Γ point, dipole correction) then relaxed it for up to 12 steps, towards 0.12 eV/Å. Atoms tagged 0 stayed where the potentials put them, and those tagged 2 moved as one body. The undoped stacks' and crystalline oxides' values were calculated beforehand in our DFT code, with the same PAW files. A threshold shift is the vacuum step of a blank, which is the same stack with a layer of HfO₂, less this stack's. The learned potential is poor for open 4f shells, so it melted La in place of Pm, and only the DFT relaxation tells the two apart. There Pm is trivalent, with its 4f electrons held in the core, so their levels are left out of the gap.", "check_against_measurements": "This method missed its check: for six elements, differences between mean shifts were 0.32 V off, where 0.25 was allowed and predicting no change gives 0.44. That supports a large change's direction, and not its size. The other quantities are unchecked. No measured shift was compared for Ge. No measured shift was compared for Pm.", "limits": "There is no silicon channel, gate metal or fixed charge, and the layer was put at the interface by hand. The potentials have no explicit long-range electrostatics. PET-MAD's energies favour large dipoles more than r²SCAN's do, so it probably exaggerates differences between layers. The slab's free faces can set its gap. The melt's height is fixed by an assumed volume for each oxide, which the added thickness mostly repeats.", "note": "This is one small glass. Its step scatters from glass to glass by 0.6 to 1.2 V, depending on the layer, so only the mean of many is a prediction. A state's shares are as our DFT code divides it among the atoms, and another division would give other shares.", "caution": "Some of these results are doubtful; see the notes after them.", "zero_of_the_shifts": "The blank only adds HfO₂ to HfO₂, which should shift nothing, yet its vacuum step lies 0.26 ± 0.05 V from that of the stack with no layer, for an unknown cause. So the zero of these shifts is unsure by about that much, and those from the blank were mostly more negative than the measured ones. This layer's mean shift is negative from the blank and positive from the stack with no layer, so the calculation doesn't show which way it moves a threshold.", "threshold_shift_of_all_cells_V": {"mean": -0.128, "standard_error": 0.075, "cells": 126, "mean_from_the_stack_with_no_layer": 0.147}, "r2SCAN": {"vacuum_step_hafnia_less_silica_eV": -1.157, "slab_gap_eV": 3.968, "highest_filled_state_shares": {"O": 0.95, "Si": 0.0, "Hf": 0.05, "Ge": 0.0, "Pm": 0.0}, "lowest_empty_state_shares": {"O": 0.56, "Si": 0.02, "Hf": 0.15, "Ge": 0.24, "Pm": 0.02}, "threshold_shift_V": 0.189, "largest_force_left_eV_per_angstrom": 0.063, "dopants": {"Ge": {"effective_coordination_number": 4.22, "oxygen_bond_angstrom": 1.765, "share_of_its_oxygens_on_Si": 0.41, "share_of_its_oxygens_on_Hf": 0.41}, "Pm": {"effective_coordination_number": 4.42, "oxygen_bond_angstrom": 2.312, "share_of_its_oxygens_on_Si": 0.8, "share_of_its_oxygens_on_Hf": 0.1}}, "Si_O_Si_bridges": 39, "oxygens_on_one_Si": 18, "O_O_bonds": 0}, "structure_from_the_learned_potentials": {"cell_angstrom": [10.5, 10.5, 29.0], "elements": "O O O Si O O Si O O Si Si Si O O Si Si O Si O Si O Si Si Si O O Si O Si O O O Si Si O O Si O O Si O O Si O O O O O O O O O O Si O Si Si O O Si O O O O O O O O Si O O O O Hf Hf O O O O O O O O Hf Hf O O Hf O O O Hf O O O O Hf Hf O O O O Hf O Hf O O O Hf O Hf Hf O O O O O Hf Hf Hf O O O Hf Hf O O Hf O Hf O O O Hf O Hf O O O O Hf O Hf O O O O O Ge Ge Ge O O Ge O O O Ge Pm O O Ge Pm O O O O", "tags": "01101111001111000100001000001101110101111011110100001100111001111000101021211221222121121211111111222211122221221211122112212211122222112112221111111111111111111111111", "positions_angstrom": [[9.99, 1.163, 5.293], [6.671, 1.064, 10.932], [2.507, 0.922, 14.013], [6.334, 0.602, 7.083], [10.281, 8.236, 9.27], [6.069, 5.282, 14.425], [9.021, 2.792, 10.71], [1.096, 7.151, 11.597], [8.33, 4.993, 7.785], [7.31, 4.896, 9.049], [0.075, 1.796, 9.196], [4.206, 8.495, 9.754], [7.678, 9.033, 10.533], [0.116, 3.105, 10.255], [10.016, 8.405, 7.673], [2.273, 7.023, 6.903], [2.165, 5.665, 6.005], [6.502, 6.774, 14.015], [5.89, 4.426, 8.369], [10.462, 2.546, 6.082], [2.137, 4.033, 8.074], [7.879, 7.685, 5.859], [3.992, 5.798, 11.431], [8.198, 4.75, 6.168], [9.816, 9.944, 7.172], [5.176, 10.099, 6.531], [4.969, 8.501, 6.753], [7.59, 0.715, 6.064], [6.436, 0.994, 12.574], [6.973, 6.346, 9.655], [8.616, 7.689, 7.297], [4.993, 4.658, 11.86], [9.508, 2.512, 13.864], [0.07, 7.08, 10.389], [2.608, 6.528, 8.428], [7.963, 3.901, 10.171], [9.007, 10.452, 5.847], [3.357, 6.323, 12.918], [2.746, 5.043, 10.607], [6.646, 10.222, 10.02], [2.839, 0.675, 11.398], [3.49, 7.952, 6.308], [3.385, 0.217, 12.845], [9.181, 6.882, 11.282], [9.077, 1.406, 9.81], [0.603, 2.765, 13.552], [8.546, 9.016, 5.096], [7.474, 10.378, 13.049], [6.987, 0.029, 8.448], [0.841, 7.789, 6.952], [8.214, 6.169, 5.326], [1.482, 3.083, 5.721], [4.39, 7.132, 10.625], [2.013, 2.421, 14.398], [6.249, 7.796, 6.015], [5.566, 3.624, 6.97], [1.959, 5.24, 9.177], [6.699, 7.018, 12.416], [1.239, 0.715, 9.336], [2.477, 4.132, 6.489], [10.492, 2.224, 7.665], [8.964, 2.618, 12.312], [6.511, 2.491, 13.164], [2.684, 9.078, 9.809], [7.925, 7.131, 14.718], [5.664, 2.043, 7.283], [4.088, 3.887, 6.342], [4.992, 8.235, 8.341], [1.782, 10.265, 10.55], [6.736, 4.058, 5.922], [0.434, 5.694, 9.548], [9.41, 3.754, 5.738], [3.676, 0.521, 21.89], [9.253, 0.356, 19.819], [2.263, 5.778, 22.375], [0.948, 5.724, 14.899], [10.128, 9.001, 19.548], [8.884, 2.279, 23.855], [8.886, 9.275, 23.856], [2.441, 5.888, 20.308], [1.148, 0.528, 22.09], [6.399, 4.029, 22.09], [0.826, 9.279, 23.902], [6.701, 3.995, 19.58], [10.18, 0.528, 23.482], [2.948, 3.553, 13.668], [6.396, 7.916, 18.734], [2.264, 9.278, 22.376], [5.026, 5.337, 19.699], [8.885, 5.78, 23.857], [8.124, 9.55, 15.746], [10.078, 4.148, 19.936], [7.718, 2.352, 20.289], [7.941, 0.048, 18.203], [10.245, 6.218, 19.849], [2.235, 0.524, 18.169], [4.678, 7.338, 19.89], [5.084, 3.7, 13.741], [8.927, 7.522, 21.898], [3.634, 9.276, 23.848], [8.928, 0.523, 21.899], [0.826, 2.279, 23.903], [1.439, 7.548, 19.399], [3.335, 7.652, 18.632], [8.261, 3.422, 16.675], [6.4, 0.53, 22.09], [3.675, 4.025, 21.892], [1.147, 4.028, 22.087], [4.928, 7.528, 23.477], [8.691, 7.2, 17.554], [7.516, 9.279, 22.383], [2.262, 2.279, 22.375], [7.685, 9.378, 20.296], [6.074, 2.278, 23.904], [2.262, 9.304, 20.305], [8.782, 4.16, 18.469], [9.585, 1.836, 17.088], [4.927, 0.527, 23.476], [10.18, 4.027, 23.481], [1.368, 2.225, 17.876], [5.094, 2.779, 19.508], [1.149, 7.527, 22.089], [6.401, 7.53, 22.092], [3.357, 4.02, 19.673], [4.928, 4.028, 23.476], [6.074, 5.778, 23.904], [5.174, 0.38, 18.161], [5.108, 2.32, 17.302], [5.162, 9.65, 10.358], [7.514, 2.279, 22.382], [3.633, 2.276, 23.846], [3.634, 5.779, 23.847], [0.827, 5.777, 23.902], [10.18, 7.527, 23.481], [3.301, 3.104, 17.815], [8.597, 7.467, 19.562], [3.677, 7.524, 21.891], [4.731, 2.721, 15.451], [2.725, 7.863, 15.366], [8.925, 4.026, 21.899], [7.515, 5.779, 22.384], [6.074, 9.28, 23.903], [3.472, 0.329, 19.717], [1.263, 4.036, 18.924], [3.195, 9.109, 12.922], [9.349, 1.052, 14.569], [7.601, 5.782, 20.287], [5.316, 7.815, 14.436], [8.758, 7.942, 16.031], [1.197, 7.148, 15.825], [6.35, 9.706, 18.963], [4.922, 0.581, 13.0], [10.396, 1.965, 19.581], [3.657, 7.782, 13.916], [7.126, 1.776, 16.288], [2.602, 2.18, 20.298], [0.544, 9.926, 11.522], [7.531, 7.334, 10.941], [9.495, 9.544, 13.088], [10.346, 8.232, 15.264], [0.995, 7.176, 17.52], [8.451, 0.626, 16.388], [1.15, 5.13, 12.793], [5.014, 9.455, 20.182], [1.548, 2.479, 15.917], [8.94, 3.692, 14.817], [6.449, 3.875, 17.533]]}, "structure_after_r2SCAN": {"cell_angstrom": [10.5, 10.5, 29.0], "elements": "O O O Si O O Si O O Si Si Si O O Si Si O Si O Si O Si Si Si O O Si O Si O O O Si Si O O Si O O Si O O Si O O O O O O O O O O Si O Si Si O O Si O O O O O O O O Si O O O O Hf Hf O O O O O O O O Hf Hf O O Hf O O O Hf O O O O Hf Hf O O O O Hf O Hf O O O Hf O Hf Hf O O O O O Hf Hf Hf O O O Hf Hf O O Hf O Hf O O O Hf O Hf O O O O Hf O Hf O O O O O Ge Ge Ge O O Ge O O O Ge Pm O O Ge Pm O O O O", "tags": "01101111001111000100001000001101110101111011110100001100111001111000101021211221222121121211111111222211122221221211122112212211122222112112221111111111111111111111111", "positions_angstrom": [[9.99, 1.163, 5.293], [6.773, 1.141, 10.841], [2.719, 1.018, 13.932], [6.334, 0.602, 7.083], [10.307, 8.229, 9.271], [6.334, 5.365, 14.3], [9.131, 2.837, 10.617], [1.148, 7.142, 11.614], [8.33, 4.993, 7.785], [7.31, 4.896, 9.049], [0.157, 1.789, 9.169], [4.265, 8.548, 9.757], [7.763, 9.078, 10.488], [0.21, 3.142, 10.142], [10.016, 8.405, 7.673], [2.273, 7.023, 6.903], [2.165, 5.665, 6.005], [6.664, 6.89, 13.956], [5.89, 4.426, 8.369], [10.462, 2.546, 6.082], [2.137, 4.033, 8.074], [7.879, 7.685, 5.859], [4.084, 5.835, 11.358], [8.198, 4.75, 6.168], [9.816, 9.944, 7.172], [5.176, 10.099, 6.531], [4.969, 8.501, 6.753], [7.59, 0.715, 6.064], [6.634, 1.156, 12.482], [7.015, 6.358, 9.649], [8.616, 7.689, 7.297], [5.166, 4.746, 11.703], [9.835, 2.63, 13.684], [0.114, 7.082, 10.406], [2.608, 6.528, 8.428], [8.014, 3.909, 10.145], [9.007, 10.452, 5.847], [3.518, 6.405, 12.862], [2.8, 5.072, 10.607], [6.713, 10.255, 10.016], [2.953, 0.799, 11.306], [3.49, 7.952, 6.308], [3.598, 0.371, 12.722], [9.224, 6.926, 11.288], [9.17, 1.406, 9.792], [0.917, 2.881, 13.349], [8.546, 9.016, 5.096], [7.612, 10.511, 12.98], [6.987, 0.029, 8.448], [0.841, 7.789, 6.952], [8.214, 6.169, 5.326], [1.482, 3.083, 5.721], [4.452, 7.173, 10.577], [2.306, 2.556, 14.245], [6.249, 7.796, 6.015], [5.566, 3.624, 6.97], [1.972, 5.238, 9.186], [6.724, 7.198, 12.363], [1.328, 0.721, 9.282], [2.477, 4.132, 6.489], [10.492, 2.224, 7.665], [9.189, 2.645, 12.205], [6.827, 2.663, 13.012], [2.75, 9.122, 9.801], [8.097, 7.307, 14.608], [5.664, 2.043, 7.283], [4.088, 3.887, 6.342], [4.992, 8.235, 8.341], [1.892, 10.334, 10.528], [6.736, 4.058, 5.922], [0.456, 5.7, 9.562], [9.41, 3.754, 5.738], [4.297, 1.05, 21.622], [9.733, 0.986, 19.478], [2.884, 6.307, 22.107], [1.144, 5.96, 14.935], [10.643, 9.568, 19.255], [9.505, 2.808, 23.587], [9.507, 9.804, 23.588], [3.131, 6.486, 20.029], [1.769, 1.057, 21.822], [7.02, 4.558, 21.822], [1.447, 9.808, 23.634], [7.272, 4.495, 19.281], [10.801, 1.056, 23.214], [3.213, 3.693, 13.502], [6.928, 8.351, 18.506], [2.885, 9.807, 22.107], [5.633, 5.832, 19.345], [9.506, 6.308, 23.589], [8.305, 9.81, 15.574], [10.647, 4.713, 19.664], [8.332, 2.804, 19.977], [8.368, 0.388, 17.939], [10.847, 6.766, 19.627], [2.924, 1.051, 17.902], [5.126, 7.801, 19.599], [5.353, 3.809, 13.565], [9.548, 8.051, 21.63], [4.255, 9.805, 23.58], [9.549, 1.052, 21.631], [1.446, 2.808, 23.635], [1.967, 8.137, 19.127], [3.844, 8.214, 18.294], [8.808, 3.712, 16.473], [7.021, 1.059, 21.822], [4.296, 4.554, 21.624], [1.768, 4.557, 21.819], [5.548, 8.057, 23.209], [9.155, 7.499, 17.368], [8.137, 9.808, 22.115], [2.883, 2.808, 22.106], [8.237, 9.891, 20.054], [6.694, 2.807, 23.635], [2.843, 9.834, 20.048], [9.379, 4.611, 18.166], [9.939, 2.051, 16.986], [5.548, 1.056, 23.207], [10.801, 4.556, 23.213], [2.006, 2.734, 17.74], [5.668, 3.261, 19.278], [1.77, 8.056, 21.821], [7.022, 8.058, 21.824], [3.949, 4.559, 19.408], [5.548, 4.557, 23.208], [6.695, 6.307, 23.636], [5.719, 0.829, 17.99], [5.626, 2.712, 17.073], [5.238, 9.683, 10.365], [8.135, 2.808, 22.114], [4.254, 2.805, 23.577], [4.255, 6.308, 23.579], [1.448, 6.306, 23.634], [10.801, 8.056, 23.213], [3.868, 3.692, 17.553], [9.164, 7.993, 19.334], [4.298, 8.053, 21.622], [5.011, 2.842, 15.265], [2.828, 8.249, 15.06], [9.546, 4.555, 21.631], [8.136, 6.308, 22.116], [6.695, 9.809, 23.635], [4.091, 0.834, 19.482], [1.859, 4.614, 18.717], [3.611, 9.248, 12.686], [9.67, 1.188, 14.428], [8.241, 6.236, 20.02], [5.461, 7.857, 14.471], [8.932, 8.207, 15.853], [1.382, 7.501, 15.641], [6.87, 10.116, 18.757], [5.075, 0.931, 12.895], [11.01, 2.514, 19.338], [3.883, 7.927, 13.756], [7.54, 2.134, 16.051], [3.177, 2.702, 20.009], [0.688, 9.991, 11.53], [7.597, 7.386, 10.894], [9.618, 9.676, 13.031], [10.487, 8.48, 14.989], [1.361, 7.777, 17.315], [8.777, 0.89, 16.174], [1.405, 5.258, 12.897], [5.554, 9.879, 19.983], [1.874, 2.801, 15.757], [9.379, 3.896, 14.575], [7.003, 4.256, 17.26]]}, "notes_on_the_results": {"known_limit": "Where our DFT code holds a lanthanide's 4f shell in the core, it uses pslibrary's PAW files with an added f projector. That projector was set by agreement with VASP, so a repeat in VASP isn't wholly independent. "}, "run_times": ["melt and quench of 2 cells with the learned potential PET-MAD, 64 runs (167 atoms): 2,065 to 4,726 s each on 4 vCPUs (AMD EPYC, Intel Xeon).", "r²SCAN relaxation in our DFT code, 127 runs (167 atoms): 105 to 1,175 s each on 16 vCPUs (AMD EPYC, Intel Xeon).", "HSE06 single point in our DFT code, 4 runs (167 atoms): 451 to 855 s each on 16 vCPUs (AMD EPYC)."]}